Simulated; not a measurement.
{"formula": "CdCO3", "space_group": "R-3c", "property": "the elastic constants, and the bulk, shear and Young's moduli", "method": {"name": "small strains, starting from the crystal as relaxed in SCAN", "program": "VASP 6.6.1", "run_in": "SCAN", "as_run": ["VASP strained the relaxed crystal, in SCAN."], "by_quantity": ["bulk modulus: SCAN, Hill's mean"], "in_general": "The cell is strained slightly along each independent direction, its atoms are relaxed, and the elastic constants are read from the stresses, in the ground state's own method and magnetic order. The moduli are Hill's means for a dense polycrystal at 0 K. They say how a perfect crystal gives at first, and nothing of when it yields or breaks. Our DFT code, VASP or ABINIT gives the forces and stresses, and our own scripts fit the constants to them. Outside our DFT code they also relax the atoms, and they correct VASP's stress for its cutoff."}, "notes": ["VASP strained the relaxed crystal, in SCAN."], "values": {"bulk_modulus_in_GPa": 107, "shear_modulus_in_GPa": 35, "Young's_modulus_in_GPa": 95}, "structure": {"cell": {"a": 4.934, "c": 16.237}, "sites": [["Cd", "6b", 0, 0, 0], ["C", "6a", 0, 0, 0.25], ["O", "18e", 0.2602, 0, 0.25]], "relaxed_in": "SCAN", "starting_structure": "a measured one from the Crystallography Open Database"}, "notes_on_the_results": {"notes": ["Elastic constants in GPa (atoms relaxed under strains of about 1%, x along a and y in the plane of a and b): C₁₁ = 195, C₁₂ = 101, C₁₃ = 81.4, C₃₃ = 108, C₄₄ = 35.6, C₁₄ = 18.0.", "A polycrystal, by Hill's mean: bulk modulus 107 GPa, shear modulus 35.3 GPa, Young's modulus 95.4 GPa, Poisson's ratio 0.35."]}, "run_times": {"this_calculation": ["The learned potential PET-OMat, finite-difference Hessian to precondition DFT's relaxation, 5 runs (10 atoms): 7 to 9 s each on 4 vCPUs (Intel Xeon), summing to 43 s.", "VASP, SCAN relaxation in a fixed cell for the elastic constants, 5 runs (10 atoms, 196 k-points): from 47 s (1 step) to 14 min (11 steps) on 16 vCPUs, summing to 26 min.", "Together these used 6.9 vCPU-hours."]}}